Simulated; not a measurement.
{"formula": "Cu2V2O7", "space_group": "Fdd2", "property": "Bader charges", "method": {"name": "r²SCAN, with Bader's analysis of the density", "program": "our DFT code", "known_error": "In our tests on over 100 crystals, our DFT code's and VASP's mean charges of an element differed by 0.01 e in the median, and by about 0.3 e at most, in perchlorates, where our DFT code's match a calculation with all the electrons."}, "notes": ["Sites are numbered by element in the order of the structure's list, and are given only where an element's atoms differ by 0.05 e or more.", "A Bader charge is not an oxidation state: in a salt it's usually smaller, and in an alloy it also counts how the atoms share the space.", "Our own script averages the atoms' charges, and gives any maximum of the density on a bond between two like atoms of a non-metal or metalloid to those atoms.", "The remaining notes are on the crystal's structure and ground state.", "A real form can lie above another if it is made at high pressure or temperature. DFT can also misrank two forms, as r²SCAN puts rutile above anatase, and hcp Co above bcc.", "r²SCAN can choose the wrong magnetic order, or give one to a crystal that really has none."], "caution": "The crystal's structure or ground state is in some doubt; see the notes after the results.", "structure": {"cell": {"a": 8.592, "b": 20.521, "c": 6.371}, "sites": [["Cu", "16b", 0.1185, 0.0851, 0], ["V", "16b", 0.0957, 0.3002, 0.7309], ["O", "8a", 0, 0, 0.3986], ["O", "16b", 0.0563, 0.248, 0.2714], ["O", "16b", 0.0586, 0.3563, 0.5279], ["O", "16b", 0.0988, 0.0883, 0.7035]], "relaxed_in": "r²SCAN", "starting_structure": "a measured one from the Crystallography Open Database"}, "values": {"mean_charges_e": {"Cu": 1.3, "V": 2.28, "O": -1.02}, "charges_of_unlike_sites_e": {"O1": -1.04, "O2": -0.97, "O3": -1.08, "O4": -1.02}, "mean_basin_volumes_Å3": {"Cu": 10.4, "V": 7.5, "O": 15.0}}, "ground_state": {"method": "r²SCAN", "program": "our DFT code", "energy_above_hull_meV_per_atom": 8, "magnetic_order": "antiferromagnetic"}, "notes_on_the_results": {"notes": ["The remaining notes are on the crystal's structure and ground state.", "The crystal lies 8 meV per atom above another structure of this formula, a measured one (COD 9009357) in space group C2/c.", "Without a U, the gap in r²SCAN of a compound with moments on an open d shell can be several times too narrow."]}, "run_times": {"this_property": ["Our DFT code, r²SCAN single point with Bader charges (22 atoms, 147 k-points, spin-polarised): 38 s on 16 vCPUs (AMD EPYC)."]}}